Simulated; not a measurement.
{"formula": "MnF2", "space_group": "P4_2/mnm", "property": "the optical frequencies, with the atoms that move in each", "method": {"name": "lattice dynamics at Γ, starting from the crystal as relaxed in revTPSS", "program": "VASP 6.6.1", "run_in": "revTPSS", "as_run": ["VASP calculated the vibrations at Γ from displacements in revTPSS, for the relaxed crystal, in its magnetic order."], "in_general": "The harmonic frequencies at the zone centre of the primitive cell are calculated in the ground state's own method and magnetic order, for a metal or an insulator. They leave out the longitudinal shift, anharmonicity and the rest of the zone, so they can't show that a crystal is stable. Against 15 or more crystals' measurements, r²SCAN's and HSE06's highest frequency was typically 2 or 3% off, more if soft. Our DFT code gives the force constants, or VASP the forces on displaced atoms, from which our own scripts take them. The scripts impose the crystal's symmetry and the acoustic sum rule, and find the modes."}, "values": {"lowest_optical_vibration_at_Γ_in_cm⁻¹": 68, "highest_vibration_at_Γ_without_the_longitudinal_shift_in_cm⁻¹": 451}, "structure": {"cell": {"a": 4.899, "c": 3.306}, "sites": [["Mn", "2a", 0, 0, 0], ["F", "4f", 0.3043, 0.3043, 0]], "relaxed_in": "revTPSS", "starting_structure": "a measured one from the Crystallography Open Database"}, "notes_on_the_results": {"notes": ["VASP calculated the vibrations at Γ from displacements in revTPSS, for the relaxed crystal, in its magnetic order.", "Optical vibrations at Γ in cm⁻¹, each with the element that has the largest share of its kinetic energy: 68 (100% F), 111 (77% Mn), 146 (×2, 75% F), 210 (100% F), 218 (×2, 100% F), 246 (×2, 99% Mn), 265 (59% F), 305 (100% F), 306 (77% F), 342 (×2, 83% F), 451 (100% F). In a polar crystal these are the transverse frequencies.", "Each element's frequency in cm⁻¹, if one of its atoms moved in every primitive cell, all in step, with the other atoms held, as a root mean square over sites and directions: Mn 196 and F 256. That leaves out the forces between an atom and its own copies, the nearest 3.3 Å away, so an atom that moved alone could be far faster. The root mean square of all the frequencies at Γ, with the three acoustic ones as zero, is 237 cm⁻¹."]}, "run_times": {"this_calculation": ["VASP, revTPSS forces in one displaced cell for Γ phonons, 5 runs (6 atoms, 180 k-points, spin-polarised): 70 s to 39 min each on 16 vCPUs, summing to 74 min."]}}